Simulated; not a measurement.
{"material": "amorphous Ba₂Ga₂O₅ on GaN", "family": "amorphous insulators on GaN and silicon carbide", "design": {"channel": "GaN", "host": "Ga", "guest": "Ba", "share": 0.5, "nitrogen": 0}, "what": "one cell of amorphous Ba₂Ga₂O₅", "formula": "Ba24Ga24O60", "method": "Quenched from the melt with the learned potential PET-MAD, which also gave the vibrations, and relaxed with its cell in r²SCAN (our DFT code). The gap with vibrations is from one snapshot, so its difference from the gap at rest is noisy. A gap is at Γ. It passes over one filled level for every 20 anions, and up to as many empty ones that are spread over fewer than ten atoms. The optical permittivity is from r²SCAN in VASP.", "check_against_measurements": {"summary": "Barriers for holes were compared with 18 photoemission values from three groups, mostly of simple oxides on GaN. A change of insulator within one group's values was 0.63 eV off, against 1.03 eV for predicting no change, but among the metal oxides alone it was hardly better than predicting no change. Barriers for electrons failed the same check (1.6 eV off, no better than no change), and oxynitrides, the interface's own dipole and the other properties are unchecked.", "properties": {"barrier for holes": {"bar": "missed, with an error in a change of 0.63 eV, where 0.5 was allowed and predicting no change gives 1.03", "least_change_taken_as_resolved": "0.65 eV"}}, "failed": {"barrier for electrons": "an error in a change of 1.63 eV, against a bar of 0.50 and 1.60 for predicting no change"}}, "known_limit": "Against 12 measured cases on GaN and SiC, ten of this method's conduction edges were within about 0.8 eV, as often high as low. MgO's was about 3 eV too low, and that of an oxide of Al and Ti 1.5 eV too high. So a change in the barrier for electrons between insulators was no better than predicting none.", "caveats": ["By our own rule, a cell is partly crystallised if its cations' strongest Bragg peak is over half a perfect crystal's. Glassy ones have 0.15 to 0.4 of it, and some lie between.", "The hybrid's gaps of these glasses can miss those of real films by about 2 eV either way. Silica's is 9.9 eV against a measured 8.9 (Afanas'ev and Stesmans, 2000), and MgO's barriers on GaN are 2.3 eV for holes and 0.1 for electrons, against a measured 1.2 and 2.8 (Supardan and colleagues, 2019)."], "quench_ps": 13.8, "partly_crystallised": false, "density_g_cm3": 5.152, "optical_permittivity_zz": 3.31, "gap_ev": {"r2scan": 3.149, "hse06": 4.169, "dielectric_dependent_pbe0": 5.381, "dielectric_dependent_pbe0_with_vibrations": 5.301}, "cations": {"Ba": {"anions_around": 6.0, "median_bond_angstrom": 2.717}, "Ga": {"anions_around": 4.0, "median_bond_angstrom": 1.852}}, "largest_force_left_ev_angstrom": 0.041, "structure_from_learned_potential": {"lattice_angstrom": [[12.462, 0.0, 0.0], [0.0, 12.462, 0.0], [0.0, 0.0, 12.462]], "sites_fractional": [["Ba", 0.529, 0.9911, 0.8846], ["O", 0.7793, 0.7769, 0.7023], ["O", 0.3875, 0.5971, 0.7268], ["Ba", 0.8762, 0.3704, 0.8828], ["Ga", 0.0046, 0.188, 0.1116], ["O", 0.4215, 0.4234, 0.4125], ["O", 0.1135, 0.5208, 0.4492], ["Ga", 0.8212, 0.1198, 0.2799], ["O", 0.2713, 0.3954, 0.7846], ["O", 0.3556, 0.8574, 0.5813], ["O", 0.9519, 0.0561, 0.0635], ["O", 0.9152, 0.8962, 0.9068], ["O", 0.6669, 0.4342, 0.3921], ["O", 0.0126, 0.1783, 0.5542], ["Ga", 0.9873, 0.5927, 0.4559], ["Ba", 0.0063, 0.9011, 0.3717], ["Ga", 0.5497, 0.396, 0.4778], ["O", 0.7188, 0.6638, 0.497], ["Ba", 0.5264, 0.3672, 0.7743], ["Ba", 0.6127, 0.0528, 0.4122], ["O", 0.9292, 0.2165, 0.2359], ["Ba", 0.3681, 0.2106, 0.5111], ["Ba", 0.757, 0.3621, 0.2148], ["Ga", 0.2647, 0.5473, 0.7907], ["Ga", 0.2966, 0.0444, 0.3056], ["Ga", 0.2491, 0.2778, 0.2259], ["O", 0.8383, 0.1303, 0.8749], ["Ga", 0.1133, 0.0996, 0.6192], ["O", 0.5615, 0.8136, 0.772], ["O", 0.9453, 0.6035, 0.5981], ["O", 0.6311, 0.8371, 0.2126], ["O", 0.4112, 0.9909, 0.3878], ["Ba", 0.0184, 0.793, 0.7232], ["Ba", 0.0316, 0.8555, 0.072], ["O", 0.6186, 0.6481, 0.0535], ["Ga", 0.1671, 0.3333, 0.6979], ["O", 0.1812, 0.1859, 0.7407], ["O", 0.6678, 0.8861, 0.5505], ["O", 0.1497, 0.6001, 0.7145], ["Ga", 0.663, 0.5053, 0.0128], ["Ba", 0.0696, 0.3212, 0.4116], ["O", 0.7148, 0.9704, 0.0286], ["Ba", 0.5324, 0.2018, 0.0893], ["Ba", 0.4228, 0.8379, 0.186], ["Ga", 0.7088, 0.162, 0.8075], ["Ga", 0.6683, 0.8821, 0.7012], ["O", 0.5913, 0.403, 0.0921], ["Ba", 0.1985, 0.6237, 0.2899], ["O", 0.3559, 0.0489, 0.1671], ["O", 0.0138, 0.2817, 0.0001], ["Ga", 0.7444, 0.5605, 0.3952], ["Ba", 0.9316, 0.5825, 0.1837], ["Ba", 0.448, 0.4863, 0.2139], ["O", 0.1605, 0.1812, 0.1338], ["Ba", 0.7472, 0.5591, 0.6835], ["O", 0.2334, 0.0456, 0.5567], ["O", 0.8811, 0.4976, 0.3961], ["O", 0.0038, 0.6999, 0.3528], ["O", 0.9096, 0.8554, 0.5328], ["O", 0.6877, 0.0225, 0.7446], ["O", 0.9175, 0.5789, 0.8161], ["O", 0.6884, 0.1639, 0.2287], ["O", 0.2663, 0.9711, 0.7965], ["O", 0.2529, 0.1814, 0.3393], ["O", 0.2173, 0.3345, 0.5624], ["O", 0.1798, 0.7717, 0.9273], ["O", 0.4064, 0.0953, 0.7058], ["O", 0.64, 0.5175, 0.8665], ["O", 0.0336, 0.3886, 0.7297], ["Ga", 0.8411, 0.0132, 0.9661], ["Ga", 0.7842, 0.787, 0.5467], ["O", 0.3351, 0.6637, 0.1229], ["Ga", 0.3219, 0.9771, 0.653], ["Ga", 0.7516, 0.9078, 0.1578], ["Ga", 0.3301, 0.8677, 0.4335], ["O", 0.2205, 0.9169, 0.3341], ["O", 0.3223, 0.1618, 0.9454], ["Ga", 0.0165, 0.5362, 0.7138], ["Ga", 0.2599, 0.0926, 0.0653], ["O", 0.3652, 0.3079, 0.1431], ["O", 0.5756, 0.2488, 0.4975], ["O", 0.5763, 0.4706, 0.6031], ["O", 0.3658, 0.7312, 0.3938], ["O", 0.7398, 0.279, 0.7243], ["O", 0.8079, 0.1286, 0.4277], ["O", 0.2714, 0.5566, 0.9375], ["Ba", 0.2902, 0.5232, 0.5402], ["Ba", 0.5012, 0.7076, 0.5821], ["O", 0.399, 0.8643, 0.9766], ["O", 0.0991, 0.655, 0.1063], ["Ga", 0.2664, 0.8887, 0.9242], ["O", 0.8065, 0.4898, 0.0447], ["Ba", 0.2087, 0.3656, 0.9959], ["O", 0.8387, 0.9727, 0.2553], ["Ba", 0.4667, 0.6745, 0.9052], ["Ba", 0.7927, 0.7189, 0.9129], ["Ga", 0.6882, 0.7064, 0.1694], ["Ba", 0.8611, 0.0447, 0.6126], ["O", 0.1838, 0.9823, 0.0074], ["O", 0.0429, 0.9933, 0.6935], ["O", 0.1778, 0.4035, 0.2391], ["O", 0.5916, 0.1922, 0.8896], ["Ba", 0.0474, 0.0905, 0.8727], ["Ga", 0.3016, 0.1236, 0.8063], ["O", 0.8201, 0.7716, 0.1223], ["Ga", 0.2216, 0.664, 0.0261], ["Ba", 0.7796, 0.303, 0.5278], ["O", 0.7212, 0.5959, 0.2552]]}, "structure_after_r2scan": {"lattice_angstrom": [[12.452, 0.208, -0.16], [0.208, 12.095, 0.079], [-0.16, 0.079, 12.695]], "sites_fractional": [["Ba", 0.5279, 0.9964, 0.8799], ["O", 0.775, 0.7721, 0.7048], ["O", 0.3901, 0.5951, 0.7332], ["Ba", 0.8718, 0.3748, 0.8855], ["Ga", 0.0042, 0.1939, 0.1126], ["O", 0.4193, 0.4191, 0.4051], ["O", 0.1232, 0.5233, 0.4545], ["Ga", 0.8287, 0.114, 0.2742], ["O", 0.2795, 0.3936, 0.7853], ["O", 0.3477, 0.8519, 0.5794], ["O", 0.9474, 0.066, 0.0585], ["O", 0.9129, 0.9006, 0.9087], ["O", 0.6689, 0.4355, 0.3951], ["O", 0.9996, 0.193, 0.5618], ["Ga", 0.9904, 0.5894, 0.4594], ["Ba", 0.0053, 0.9013, 0.3834], ["Ga", 0.5499, 0.3938, 0.473], ["O", 0.7237, 0.6584, 0.4996], ["Ba", 0.5138, 0.3831, 0.771], ["Ba", 0.6173, 0.0465, 0.3987], ["O", 0.9313, 0.2186, 0.236], ["Ba", 0.3745, 0.1994, 0.5106], ["Ba", 0.7528, 0.3624, 0.2161], ["Ga", 0.2671, 0.5503, 0.794], ["Ga", 0.295, 0.0444, 0.3034], ["Ga", 0.2434, 0.2832, 0.2222], ["O", 0.8309, 0.1421, 0.8735], ["Ga", 0.1037, 0.107, 0.6243], ["O", 0.5577, 0.8197, 0.768], ["O", 0.9435, 0.5955, 0.5971], ["O", 0.6405, 0.8419, 0.2131], ["O", 0.4098, 0.9907, 0.3917], ["Ba", 0.0202, 0.7954, 0.7386], ["Ba", 0.026, 0.8592, 0.0808], ["O", 0.6141, 0.6517, 0.0602], ["Ga", 0.1728, 0.3347, 0.7001], ["O", 0.1756, 0.1853, 0.7458], ["O", 0.6692, 0.8866, 0.5504], ["O", 0.1482, 0.6037, 0.7192], ["Ga", 0.6609, 0.5081, 0.0131], ["Ba", 0.0784, 0.321, 0.4146], ["O", 0.7117, 0.9791, 0.0257], ["Ba", 0.533, 0.2015, 0.0798], ["Ba", 0.4307, 0.8326, 0.1848], ["Ga", 0.7033, 0.1738, 0.7977], ["Ga", 0.664, 0.8851, 0.6982], ["O", 0.5895, 0.4031, 0.0878], ["Ba", 0.2004, 0.6284, 0.2943], ["O", 0.356, 0.044, 0.17], ["O", 0.0116, 0.2933, 0.0048], ["Ga", 0.7528, 0.5587, 0.3962], ["Ba", 0.9477, 0.5597, 0.1852], ["Ba", 0.4456, 0.4858, 0.2115], ["O", 0.1604, 0.1814, 0.1329], ["Ba", 0.7479, 0.5423, 0.6819], ["O", 0.2211, 0.0479, 0.5606], ["O", 0.8887, 0.4859, 0.4026], ["O", 0.0005, 0.6962, 0.3533], ["O", 0.9126, 0.8486, 0.5426], ["O", 0.6859, 0.0281, 0.7416], ["O", 0.9179, 0.5808, 0.8148], ["O", 0.6922, 0.1579, 0.2234], ["O", 0.2585, 0.9642, 0.7964], ["O", 0.2531, 0.1863, 0.3375], ["O", 0.2245, 0.3294, 0.569], ["O", 0.1777, 0.77, 0.9281], ["O", 0.3989, 0.0873, 0.7085], ["O", 0.6424, 0.5258, 0.8683], ["O", 0.0403, 0.3869, 0.7404], ["Ga", 0.836, 0.0214, 0.9638], ["Ga", 0.7883, 0.7805, 0.5546], ["O", 0.3321, 0.6629, 0.1281], ["Ga", 0.3109, 0.9708, 0.6552], ["Ga", 0.756, 0.9104, 0.1513], ["Ga", 0.3307, 0.8653, 0.4331], ["O", 0.2187, 0.9161, 0.334], ["O", 0.3229, 0.1554, 0.9454], ["Ga", 0.0172, 0.5362, 0.7165], ["Ga", 0.2612, 0.0905, 0.0656], ["O", 0.3582, 0.3089, 0.14], ["O", 0.5817, 0.2422, 0.489], ["O", 0.5566, 0.4781, 0.5943], ["O", 0.3725, 0.7256, 0.3956], ["O", 0.7368, 0.2933, 0.7153], ["O", 0.8172, 0.1108, 0.4191], ["O", 0.2784, 0.5556, 0.9391], ["Ba", 0.3017, 0.5208, 0.5447], ["Ba", 0.507, 0.7049, 0.5801], ["O", 0.3992, 0.8706, 0.9791], ["O", 0.0993, 0.6526, 0.1055], ["Ga", 0.2631, 0.888, 0.9274], ["O", 0.805, 0.4909, 0.0476], ["Ba", 0.2065, 0.3639, 0.9874], ["O", 0.8564, 0.9663, 0.2413], ["Ba", 0.4685, 0.6813, 0.9025], ["Ba", 0.7919, 0.7179, 0.9118], ["Ga", 0.698, 0.7053, 0.1682], ["Ba", 0.855, 0.04, 0.6135], ["O", 0.1798, 0.9837, 0.0079], ["O", 0.036, 0.999, 0.6975], ["O", 0.1637, 0.4098, 0.2353], ["O", 0.5873, 0.2034, 0.8794], ["Ba", 0.0415, 0.0969, 0.8744], ["Ga", 0.2974, 0.118, 0.8082], ["O", 0.8227, 0.7694, 0.1144], ["Ga", 0.2211, 0.6607, 0.0284], ["Ba", 0.7924, 0.2948, 0.5189], ["O", 0.7376, 0.5943, 0.2569]]}, "run_times": ["r²SCAN and HSE06 on the channel's crystal in our DFT code (4 atoms): 11 s on 16 vCPUs (Intel Xeon).", "melt, quench and vibrations of the glass with PET-MAD, 6 runs (108 atoms): 1,733 to 1,853 s each on 4 vCPUs (AMD EPYC).", "r²SCAN relaxation of the glass in our DFT code, 6 runs (108 atoms): 305 to 753 s each on 16 vCPUs (AMD EPYC, Intel Xeon).", "levels of the glass in our DFT code, once with HSE06 and twice with dielectric-dependent PBE0, 6 runs (108 atoms): 420 to 962 s each on 16 vCPUs (AMD EPYC, Intel Xeon).", "melt and quench of the insulator on the channel with PET-MAD, 10 runs (285 atoms): 1,143 to 1,319 s each on 16 vCPUs (AMD EPYC).", "r²SCAN relaxation of the stack in our DFT code, 10 runs (375 atoms): 440 to 1,675 s each on 16 vCPUs (Intel Xeon)."]}